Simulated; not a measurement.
{"formula": "Ba12Au5In", "space_group": "Immm", "property": "Mössbauer parameters", "of": {"nucleus": "197Au"}, "method": {"name": "r²SCAN", "program": "dft", "known_error": "Those of linear gold(I) were 11 to 38% too small, and those of square-planar gold(III) up to 1.9 mm/s off, most of all where the measured one is near zero. These runs use the DFT code's usual PAW data, as the ground state did."}, "notes": ["The hyperfine field rests on the calculated magnetic order, leaves out its orbital and dipolar parts, which can be as large, and isn't given as a value. It has hardly been tested at this nucleus, and may be several times off.", "Spin–orbit coupling is left out, which can move the gradients at and beside Au and In. In our tests it moved some heavy elements' by next to nothing, and Bi's in Bi₂Se₃ by over half.", "The gradients are those of the magnetic state, whose order, uneven filling of the orbitals or slight distortion can give a site a gradient or an asymmetry that the structure's symmetry forbids.", "Where the asymmetry is near 1, the signs and Vzz's axis say little.", "The line was fitted to shifts from −1.47 to +2.45 mm/s, so one outside that range may be further off.", "The remaining notes are on the crystal's structure and ground state.", "r²SCAN can give a metal moments that are too large, or that the real one lacks, and can choose the wrong order."], "structure": {"cell": {"a": 10.852, "b": 11.605, "c": 11.973}, "sites": [["Ba", "8l", 0, 0.1775, 0.231], ["Ba", "8m", 0.3127, 0, 0.3388], ["Ba", "8n", 0.2839, 0.1729, 0], ["Au", "2a", 0, 0, 0], ["Au", "4g", 0, 0.334, 0], ["Au", "4j", 0.5, 0, 0.1232], ["In", "2c", 0.5, 0.5, 0]], "relaxed_in": "r²SCAN", "starting_structure": "a calculated one from the Alexandria database"}, "values": {"sites": {"Au1": {"isomer_shift_mm_per_s": null, "quadrupole_splitting_mm_per_s": -1.64, "Vzz_1e21_V_per_m2": -14.3, "asymmetry": 0.74, "Vzz_axis": "along a", "contact_hyperfine_field_T": null}, "Au2": {"isomer_shift_mm_per_s": null, "quadrupole_splitting_mm_per_s": -1.79, "Vzz_1e21_V_per_m2": -16.4, "asymmetry": 0.41, "Vzz_axis": "along a", "contact_hyperfine_field_T": null}, "Au3": {"isomer_shift_mm_per_s": null, "quadrupole_splitting_mm_per_s": -1.46, "Vzz_1e21_V_per_m2": -12.4, "asymmetry": 0.84, "Vzz_axis": "along b", "contact_hyperfine_field_T": null}}}, "ground_state": {"method": "r²SCAN", "program": "dft", "energy_above_hull_meV_per_atom": 24, "magnetic_order": "ferrimagnetic"}, "notes_on_the_results": {"notes": ["The parameters are for atoms at rest. Velocities are for the γ ray of 77.3 keV. The splitting has the sign of eQVzz, for the ground level's tabulated quadrupole moment Q of +547 mb (Stone, IAEA, INDC(NDS)-0833, 2021). A site's number counts its element's sites in the structure's order.", "At Au1 the isomer shift comes out as +6.33 mm/s.", "At Au1 the calculation gives a contact hyperfine field of size 29.2 T.", "At Au2 the isomer shift comes out as +7.56 mm/s.", "At Au2 the calculation gives a contact hyperfine field of size 55.8 T.", "At Au3 the isomer shift comes out as +7.06 mm/s.", "At Au3 the calculation gives a contact hyperfine field of size 6.8 T.", "By Löwdin's projections in the DFT code, Au1's d orbitals hold 9.72 electrons, and dxy + dx²−y² − (dxz + dyz)/2 − dz² is −0.01, with z along the axis of Vzz; Au2's d orbitals hold 9.69 electrons, and dxy + dx²−y² − (dxz + dyz)/2 − dz² is 0.00, with z along the axis of Vzz; Au3's d orbitals hold 9.71 electrons, and dxy + dx²−y² − (dxz + dyz)/2 − dz² is −0.02, with z along the axis of Vzz. These counts move charge from anions to cations, so they compare only between sites with like neighbours, and to about 0.03 electron. A positive imbalance makes Vzz more positive, but uneven p orbitals, which aren't counted, often outweigh it.", "The isomer shift is against a source in Pt, from the density at the nucleus by a straight line that is fitted to the measured shifts of 12 sites. It misses those by nearly a fifth of their range, so the shift isn't given as a value."]}, "run_times": {"this_property": ["r²SCAN single point with electric field gradients (18 atoms, 256 k-points, spin-polarised): 6.7 min on 16 vCPUs (Intel Xeon).", "r²SCAN single point with electric field gradients on a coarser k-mesh as a check (18 atoms, 5×5×5 k-mesh, spin-polarised): 2.5 min on 16 vCPUs (Intel Xeon).", "r²SCAN single point, 2 runs (18 atoms, 5×5×5 k-mesh, spin-polarised): 4.0 to 8.6 min each on 16 vCPUs (AMD EPYC).", "Together these used 5.8 vCPU-hours."]}}